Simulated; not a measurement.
{"formula": "IrSn4", "space_group": "Ccce", "property": "Bader charges", "method": {"name": "r²SCAN, with Bader's analysis of the density", "program": "our DFT code", "known_error": "In our tests on over 100 crystals, our DFT code's and VASP's mean charges of an element differed by 0.01 e in the median, and by about 0.3 e at most, in perchlorates, where our DFT code's match a calculation with all the electrons."}, "notes": ["A Bader charge is not an oxidation state: in a salt it's usually smaller, and in an alloy it also counts how the atoms share the space.", "Our own script averages the atoms' charges, and gives any maximum of the density on a bond between two like atoms of a non-metal or metalloid to those atoms.", "Electrons between the atoms, as in an electride, count as an atom's unless the density has a maximum there.", "The values leave out spin–orbit coupling.", "The remaining notes are on the crystal's structure and ground state.", "A real form can lie above another if it is made at high pressure or temperature. DFT can also misrank two forms, as r²SCAN puts rutile above anatase, and hcp Co above bcc.", "r²SCAN puts grey tin, the reference for Sn, about 0.1 eV per atom too far below white tin, the metal (against the real difference in Mehl et al., arXiv:2010.07168). So a metal's formation energy can be about 0.1 eV too high for each Sn atom, as our fit to measured intermetallics also finds, with a wide scatter. That changes its energy above the hull only where elemental Sn is a competing phase."], "caution": "The crystal's structure or ground state is in some doubt; see the notes after the results.", "structure": {"origin_choice": 2, "cell": {"a": 6.328, "b": 11.552, "c": 6.341}, "sites": [["Ir", "4a", 0, 0.25, 0.25], ["Sn", "16i", 0.1761, 0.1228, 0.5748]], "relaxed_in": "r²SCAN", "starting_structure": "a calculated one from the Materials Project"}, "values": {"mean_charges_e": {"Ir": -1.33, "Sn": 0.33}, "mean_basin_volumes_Å3": {"Ir": 23.2, "Sn": 23.2}}, "ground_state": {"method": "r²SCAN", "program": "our DFT code", "energy_above_hull_meV_per_atom": 31, "magnetic_order": "none"}, "notes_on_the_results": {"notes": ["The remaining notes are on the crystal's structure and ground state.", "Another structure of this formula, one built by analogy with a form of RhSn₄, in space group P3_121, lies 18 meV per atom below the crystal."]}, "run_times": {"this_property": ["Our DFT code, r²SCAN single point with Bader charges (10 atoms, 448 k-points): 41 s on 4 vCPUs (AMD EPYC)."]}}